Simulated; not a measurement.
{"formula": "VOF3", "space_group": "P2_1/c", "property": "surface energy and band edges", "of": {"face": "(0 1 0)", "termination": "O, with F at 0.63 Å and F at 0.98 Å beneath it as cut"}, "method": {"name": "r²SCAN+rVV10 on a slab, with HSE06 for the band edges that are marked so", "program": "dft", "known_error": "In our tests on ten faces, ionisation energies were on average 0.4 eV off in HSE06 and 0.8 in r²SCAN, and up to 1.1 and 1.7 too low (MgO), and seven faces' affinities 0.3 and 0.4 eV off on average, and up to 0.9 and 1.2; the surface energy is untested."}, "notes": ["Layers, chains or molecules can stay where the learned potential left them, with forces under the limit, so the outer atoms' moves are unsure.", "The cut isn't flat, but goes round some atoms.", "The cut breaks 3.9 V–F (2.37 Å) bonds per nm², for the two new faces together.", "The slab is bare and stoichiometric. A learned potential (PET-OMat) chose its cut and starting positions, from which r²SCAN+rVV10 relaxed it, with its middle held. A reconstruction may have been missed.", "The remaining notes are on the crystal's structure and ground state.", "In our tests on thirteen oxides of pentavalent V, the gap in r²SCAN was from 13% narrower than the measured one to 30% wider, and more often wider."], "values": {"surface_energy_J_per_m2": 0.21, "ionisation_energy_eV": 10.18, "electron_affinity_eV": 6.39, "ionisation_energy_hse06_eV": 11.16, "electron_affinity_hse06_eV": 5.76, "gap_at_face_eV": 3.79, "tensile_surface_stress_averaged_over_directions_N_per_m": 0.1, "outer_atoms_move_out_from_slab_middle_A": {"O": 0.07}}, "structure": {"cell": {"a": 5.483, "b": 4.991, "c": 9.255, "beta": 91.19}, "sites": [["V", "4e", 0.1746, 0.0836, 0.3758], ["O", "4e", 0.3029, 0.1664, 0.9406], ["F", "4e", 0.0478, 0.2066, 0.2102], ["F", "4e", 0.1537, 0.6365, 0.0458], ["F", "4e", 0.4105, 0.6105, 0.8146]], "relaxed_in": "r²SCAN+rVV10", "starting_structure": "a measured one from the Crystallography Open Database", "slab": {"atoms": 100, "thickness_A": 25.0, "surface_cell": {"a": 5.48, "b": 9.25, "gamma": 91.2}}}, "ground_state": {"method": "r²SCAN+rVV10", "program": "dft", "energy_above_hull_meV_per_atom": 0, "magnetic_order": "none"}, "run_times": {"this_property": ["The learned potential PET-OMat, first guess at the structure, which DFT may not use (20 atoms): 13 s on 4 vCPUs (Intel Xeon).", "The learned potential PET-OMat, screening and relaxations of candidate slabs, 4 runs: from 1.8 min (at most 128 atoms, 1 face) to 8.9 min (at most 128 atoms, 14 faces) on 16 vCPUs (Intel Xeon), summing to 18 min.", "r²SCAN+rVV10 relaxation in a fixed cell, 8 runs (cell with vacuum): from 17 s (40 atoms, 8 k-points, 5 steps) to 54 s (100 atoms, 6 k-points, 5 steps) on 16 vCPUs (AMD EPYC), summing to 4.0 min.", "r²SCAN+rVV10 single point, 12 runs: from 8 s (20 atoms, 75 k-points) to 78 s (100 atoms, 12 k-points, cell with vacuum) on 16 vCPUs (AMD EPYC), summing to 4.6 min.", "r²SCAN+rVV10 single point, 3 runs: from 13 s (20 atoms, 60 k-points) to 23 s (40 atoms, 6 k-points, cell with vacuum) on 4 vCPUs (AMD EPYC), summing to 49 s.", "r²SCAN+rVV10 single point with band energies, 4 runs (cell with vacuum): from 33 s (60 atoms, 15 k-points, bands at 18 k-points) to 2.3 min (100 atoms, 12 k-points, bands at 22 k-points) on 16 vCPUs (AMD EPYC), summing to 4.7 min.", "r²SCAN+rVV10 single point with band energies, 2 runs (20 atoms, bands at 1 k-point): 10 s (24 k-points) and 10 s (32 k-points) on 4 vCPUs (AMD EPYC).", "HSE06 single point with band energies (20 atoms, 24 k-points, bands at 5 k-points): 24 s on 16 vCPUs (Intel Xeon).", "HSE06 single point, 4 runs (cell with vacuum): from 4.2 min (40 atoms, 9 k-points) to 16 min (60 atoms, 6 k-points) on 16 vCPUs (AMD EPYC), summing to 30 min.", "Together these used 17 vCPU-hours.", "These runs were for 4 cuts of its faces together."]}}